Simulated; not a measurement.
{"formula": "MnSb2O4", "space_group": "P4_2/mbc", "property": "Raman spectrum", "method": {"name": "harmonic modes at Γ, from force constants by displacements in r²SCAN+U, and Raman tensors by perturbation theory in PBEsol, with Placzek's formula for a powder's areas at 532 nm and 300 K, off resonance", "program": "The DFT code, with our own scripts for the modes, their symmetries and their areas", "known_error": "In our tests on 11 magnets with a gap, ten of them with a U, half of 62 measured Raman lines were met within 1.2%, and nine in ten within 3.8%."}, "notes": ["Strongest means of largest area. Widths aren't calculated, and a narrow line may stand taller.", "At third order the DFT code takes a magnet only in a GGA without a U, whose gap is usually far too narrow, and the response may then be several times too large. So the lines' areas, the permittivity and any longitudinal frequency are unsettled, and nothing that rests on them counts as a value.", "Only a few kinds of bond are examined in naming a mode's motion, so it may also stretch others.", "Scattering by magnons is left out.", "The values leave out spin–orbit coupling.", "The remaining notes are on the crystal's structure and ground state.", "In our tests on oxides of divalent Mn or Ni, the gap in r²SCAN with a U was mostly too narrow, by up to 1.8 eV.", "r²SCAN+U can choose the wrong magnetic order, or give one to a crystal that really has none."], "caution": "Some of these results are doubtful; see the notes after them.", "structure": {"cell": {"a": 8.763, "c": 6.007}, "sites": [["Mn", "4d", 0, 0.5, 0.25], ["Sb", "8h", 0.1676, 0.18, 0], ["O", "8g", 0.18, 0.68, 0.25], ["O", "8h", 0.1438, 0.3999, 0]], "relaxed_in": "r²SCAN+U (U = 1.7 eV on Mn)", "starting_structure": "a calculated one from the Materials Project"}, "values": {"lines_allowed_by_symmetry": 26, "strongest_line_cm-1": null, "strongest_line_percent_of_area": null, "strongest_line_efficiency_1e-9_per_cm_per_sr": null, "total_efficiency_1e-9_per_cm_per_sr": null, "lines": [{"frequency_cm-1": 49, "symmetry": "B1g", "area_percent_of_strongest": null, "kinetic_energy_and_motion": "Sb 80%, O 20%"}, {"frequency_cm-1": 53, "symmetry": "Eg", "area_percent_of_strongest": null, "kinetic_energy_and_motion": "Sb 89%"}, {"frequency_cm-1": 104, "symmetry": "A1g", "area_percent_of_strongest": null, "kinetic_energy_and_motion": "Sb 85%, O 15%"}, {"frequency_cm-1": 110, "symmetry": "B2g", "area_percent_of_strongest": null, "kinetic_energy_and_motion": "Sb 82%, O 18%"}, {"frequency_cm-1": 117, "symmetry": "Eg", "area_percent_of_strongest": null, "kinetic_energy_and_motion": "O 52%, Mn 28%, Sb 21%"}, {"frequency_cm-1": 123, "symmetry": "B1g", "area_percent_of_strongest": null, "kinetic_energy_and_motion": "Sb 93%"}, {"frequency_cm-1": 128, "symmetry": "Eg", "area_percent_of_strongest": null, "kinetic_energy_and_motion": "O 48%, Mn 35%, Sb 16%"}, {"frequency_cm-1": 153, "symmetry": "A1g", "area_percent_of_strongest": null, "kinetic_energy_and_motion": "Sb 70%, O 30%"}, {"frequency_cm-1": 169, "symmetry": "B2g", "area_percent_of_strongest": null, "kinetic_energy_and_motion": "Sb 83%, O 17%"}, {"frequency_cm-1": 175, "symmetry": "Eg", "area_percent_of_strongest": null, "kinetic_energy_and_motion": "Mn 86%"}, {"frequency_cm-1": 203, "symmetry": "B1g", "area_percent_of_strongest": null, "kinetic_energy_and_motion": "O 51%, Mn 49%"}, {"frequency_cm-1": 220, "symmetry": "Eg", "area_percent_of_strongest": null, "kinetic_energy_and_motion": "Sb 53%, Mn 42%"}, {"frequency_cm-1": 247, "symmetry": "B1g", "area_percent_of_strongest": null, "kinetic_energy_and_motion": "O 74%, Mn 20%"}, {"frequency_cm-1": 277, "symmetry": "Eg", "area_percent_of_strongest": null, "kinetic_energy_and_motion": "O 98%"}, {"frequency_cm-1": 290, "symmetry": "A1g", "area_percent_of_strongest": null, "kinetic_energy_and_motion": "O 72%, Sb 28%"}, {"frequency_cm-1": 339, "symmetry": "B1g", "area_percent_of_strongest": null, "kinetic_energy_and_motion": "O 60%, Mn 30%"}, {"frequency_cm-1": 342, "symmetry": "B2g", "area_percent_of_strongest": null, "kinetic_energy_and_motion": "O 82%, Sb 18%"}, {"frequency_cm-1": 391, "symmetry": "Eg", "area_percent_of_strongest": null, "kinetic_energy_and_motion": "O 88%"}, {"frequency_cm-1": 453, "symmetry": "A1g", "area_percent_of_strongest": null, "kinetic_energy_and_motion": "O 89%; stretches Sb–O"}, {"frequency_cm-1": 457, "symmetry": "Eg", "area_percent_of_strongest": null, "kinetic_energy_and_motion": "O 95%"}, {"frequency_cm-1": 511, "symmetry": "B2g", "area_percent_of_strongest": null, "kinetic_energy_and_motion": "O 92%"}, {"frequency_cm-1": 540, "symmetry": "Eg", "area_percent_of_strongest": null, "kinetic_energy_and_motion": "O 93%; stretches Sb–O"}, {"frequency_cm-1": 612, "symmetry": "B1g", "area_percent_of_strongest": null, "kinetic_energy_and_motion": "O 94%; stretches Sb–O"}, {"frequency_cm-1": 657, "symmetry": "A1g", "area_percent_of_strongest": null, "kinetic_energy_and_motion": "O 94%; stretches Sb–O"}, {"frequency_cm-1": 670, "symmetry": "B1g", "area_percent_of_strongest": null, "kinetic_energy_and_motion": "O 93%; stretches Sb–O"}, {"frequency_cm-1": 705, "symmetry": "B2g", "area_percent_of_strongest": null, "kinetic_energy_and_motion": "O 91%; stretches Sb–O"}], "optical_modes_by_where_symmetry_allows_them": {"Raman": "5A1g + 7B1g + 5B2g + 9Eg", "infrared": "4A2u + 12Eu", "neither Raman nor infrared": "3A1u + 7A2g + 5B1u + 3B2u"}, "mean_electronic_permittivity_in_PBEsol": null}, "ground_state": {"method": "r²SCAN+U", "program": "dft", "energy_above_hull_meV_per_atom": 0, "magnetic_order": "antiferromagnetic"}, "notes_on_the_results": {"notes": ["Its lines under 50 cm⁻¹ aren't counted among the strongest, in the shares or in the efficiencies. They lie close to the laser's own line, and their areas go nearly as the inverse square of an unsure frequency. As calculated, and in percent of the strongest line above 50 cm⁻¹, the area is under 1 at 49 cm⁻¹.", "By the unsettled areas, the line of largest area above 50 cm⁻¹, at 657 cm⁻¹ and of symmetry A1g, has an efficiency of 19221 × 10⁻⁹ per cm and steradian, and 65% of the area of all the lines above 50 cm⁻¹. Together, they have 29409 × 10⁻⁹ per cm and steradian.", "In the vibration at 657 cm⁻¹, with the largest move of an atom taken as 0.1 Å, the first-order changes of length include +0.02 to +0.11 Å for Sb–O (1.94 to 2.01 Å long, and changing most at 1.94) and −0.06 to −0.03 Å for Mn–O (2.15 to 2.23 Å long, and changing most at 2.15).", "For the three strongest lines above 50 cm⁻¹ by the unsettled areas, the sites with at least 15% of the kinetic energy are: O2 (85%) in the A1g line at 657 cm⁻¹; Sb (70%) and O2 (23%) in the A1g line at 153 cm⁻¹; O1 (79%) in the A1g line at 453 cm⁻¹. An element's sites are numbered in the structure's order.", "With a least direct gap of only 0.76 eV in PBEsol, the Raman strengths are rough, and in our test a gap of 1.2 eV gave ZnO the wrong strongest line. They grow fast as a gap narrows, so any error in the gap shows in them, and a laser of 2.33 eV that is near the real gap, or above it, gives other strengths, by resonance.", "A separate calculation of its harmonic spectrum, by frozen waves, found no imaginary mode at its own wavevectors."]}, "run_times": {"this_property": ["r²SCAN+U finite-difference Γ-point phonons with their ground state (28 atoms, 45 k-points, spin-polarised): 18 min on 16 vCPUs (AMD EPYC).", "PBEsol single point (28 atoms, 24 k-points, spin-polarised): 57 s on 4 vCPUs (Intel Xeon).", "PBEsol single point (28 atoms, 90 k-points, spin-polarised): 16 s on 16 vCPUs (AMD EPYC).", "PBEsol DFPT Raman tensors and χ⁽²⁾ with their ground state (28 atoms, 36 k-points, 96-point k-mesh for the field's response in a reduced basis, spin-polarised): 28 min on 16 vCPUs (AMD EPYC).", "PBEsol single point with band energies, 2 runs (28 atoms, 90 k-points, spin-polarised): 25 s (bands at 15 k-points) and 32 s (bands at 55 k-points) on 16 vCPUs (AMD EPYC).", "Together these used 13 vCPU-hours."]}}